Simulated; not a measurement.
{"formula": "NbRuRhIr", "space_group": "Pmmm", "property": "Mössbauer parameters", "of": {"nucleus": "193Ir"}, "method": {"name": "r²SCAN", "program": "dft", "known_error": "These runs use's own PAW data, which differ from the ground state's."}, "notes": ["Spin–orbit coupling is left out, which can move the gradients at and beside Ir. In our tests it moved some heavy elements' by next to nothing, and Bi's in Bi₂Se₃ by over half."], "structure": {"cell": {"a": 3.871, "b": 3.864, "c": 3.898}, "sites": [["Nb", "1a", 0, 0, 0], ["Ru", "1f", 0.5, 0.5, 0], ["Rh", "1g", 0, 0.5, 0.5], ["Ir", "1d", 0.5, 0, 0.5]], "relaxed_in": "r²SCAN", "starting_structure": "a calculated one from the Alexandria database"}, "values": {"sites": {"Ir": {"isomer_shift_mm_per_s": 1.18, "quadrupole_splitting_mm_per_s": -0.58, "Vzz_1e21_V_per_m2": -3.74, "asymmetry": 0.2, "Vzz_axis": "along b"}}}, "ground_state": {"method": "r²SCAN", "program": "dft", "energy_above_hull_meV_per_atom": 3, "magnetic_order": "none"}, "notes_on_the_results": {"notes": ["The parameters are for atoms at rest. Velocities are for the γ ray of 73 keV. The splitting has the sign of eQVzz, for the ground level's tabulated quadrupole moment Q of +751 mb (Stone, IAEA, INDC(NDS)-0833, 2021).", "By Löwdin's projections in the DFT code, Ir's d orbitals hold 7.87 electrons, and dxy + dx²−y² − (dxz + dyz)/2 − dz² is +0.03, with z along the axis of Vzz. These counts move charge from anions to cations, so they compare only between sites with like neighbours, and to about 0.03 electron. A positive imbalance makes Vzz more positive, but uneven p orbitals, which aren't counted, often outweigh it.", "The isomer shift is against Ir metal, from the density at the nucleus by a straight line that is fitted to the measured shifts of 7 sites. So few sites make the known error itself unsure, and five of them are complex ions, which we calculated in salts of our own choice."]}, "run_times": {"this_property": ["r²SCAN single point with electric field gradients (4 atoms, 17,424 k-points): 2.1 min on 4 vCPUs (Intel Xeon).", "r²SCAN single point with electric field gradients on a coarser k-mesh as a check (4 atoms, 6,750 k-points): 40 s on 4 vCPUs (Intel Xeon).", "r²SCAN single point (4 atoms, 3,456 k-points): 36 s on 4 vCPUs (AMD EPYC).", "Together these used 13 vCPU-minutes."]}}